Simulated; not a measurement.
{"formula": "Cd", "space_group": "P6_3/mmc", "property": "relaxed structure and ground state", "method": {"name": "PBE", "program": "dft", "in_general": "The crystal is relaxed with density functional theory in a plane-wave PAW code, using PBE, a GGA functional, with spin. DFT starts from a learned potential's guess (PET-MAD or PET-OMat) where that lies near the starting structure, and from the starting structure too where the guess goes far. A few collinear magnetic orders are tried wherever a moment survives, and the relaxation keeps the starting symmetry unless such an order lowers it. All this is at 0 K, for perfectly ordered crystals, without zero-point energy, spin–orbit coupling, a Hubbard U or long-range dispersion forces."}, "structure": {"cell": {"a": 3.032, "c": 5.731}, "sites": [["Cd", "2c", "1/3", "2/3", 0.25]], "relaxed_in": "PBE", "starting_structure": "a measured one from the Crystallography Open Database", "before_relaxation": {"space_group": "P6_3/mmc", "cell": {"a": 2.979, "c": 5.618}, "sites": [["Cd", "2c", "1/3", "2/3", 0.25]]}}, "values": {"volume_Å3_per_atom": 22.81, "density_g_per_cm3": 8.18, "formation_energy_eV_per_atom": 0.0, "band_gap_eV": 0.0, "magnetic_order": "none"}, "measured": ["Measured at an unlisted temperature: a = 2.979 Å and c = 5.618 Å (Wyckoff, Crystal Structures, volume 1, 1963; COD 9008490). The relaxed volume is 5.7% larger."], "notes_on_the_results": {"notes": ["Relaxed Cd: space group P6_3/mmc, 2 atoms in the primitive cell, 22.81 Å³ per atom, 8.18 g/cm³", "Neighbours: Cd has 12 Cd (6 at 3.03 and 6 at 3.36 Å) [anticuboctahedron].", "Formation energy: 0.000 eV per atom, from hcp Cd (space group P6_3/mmc).", "Magnetism: no moments. No lower state came from starting with parallel spins.", "Band gap (PBE): none, so it is a metal. The density of states at the Fermi level, averaged over about 0.1 eV, is 0.29 per eV per atom."]}, "run_times": {"this_calculation": ["PBE single point, 3 runs (2 atoms): from 1 s (256 k-points, spin-polarised) to 6 s (1,372 k-points, spin-polarised, light settings) on 4 vCPUs (AMD EPYC), summing to 9 s.", "PBE relaxation, 2 runs (2 atoms): 11 s (2,601 k-points, 9 steps) and 27 s (5,324 k-points, 10 steps) on 4 vCPUs (AMD EPYC).", "PBE single point with band energies (2 atoms, 1,183 k-points, bands at 372 k-points): 3 s on 4 vCPUs (AMD EPYC).", "Together these used 3.3 vCPU-minutes."]}}